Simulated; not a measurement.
{"formula": "Mg5Ag5Zn2", "space_group": "R-3m", "property": "orbital make-up of the electronic states", "method": {"name": "r²SCAN, with Löwdin's projections of the states", "program": "our DFT code", "known_error": "In our tests on 61 crystals, our DFT code and VASP agreed within 0.05 eV on a centre and 1 point on a share nine times in ten, but another choice of orbitals often changes a share by 10 to 60% of itself, and typically moves a centre by 0.1 eV, or by 0.3 for an early metal's d and 0.7 for a metal's p."}, "notes": ["Our DFT code projects the states on free atoms' orbitals, made orthogonal by Löwdin's method, and our own script averages over energy, so counts and shares are approximate.", "A shell's centre is the mean energy of the middle 80% of its filled states, over all its element's atoms, and its marks are the means around their 10% and 90% points. Its count includes its share of the bonds, so a formally empty shell has one too.", "In our tests against measurement (in arXiv:1505.05245 and arXiv:2007.11150), r²SCAN put the d states of Zn and Cd 1.6 to 3.2 eV too high.", "Energies are from the Fermi level, and states are counted down to −12 eV, or −17 for Zn 3d. A shell may have gaps between its marks, so its centre is a mean and needn't be a level. Weight in a distant band can pull a mark far out, and the centre too.", "Densities of states are of both spins, and are converged to about 5%, except beside narrow peaks and in dips. Those at the Fermi level are averaged over about 0.1 eV, so beside a steep edge they take in its tail."], "caution": "Some of these results are doubtful; see the notes after them.", "values": {"filled_shells": {"Ag 4d": {"electrons_per_atom": 9.9, "centre_eV": -5.39, "lower_mark_eV": -6.2, "upper_mark_eV": -4.7}, "Zn 3d": {"electrons_per_atom": 10.0, "centre_eV": -7.58, "lower_mark_eV": -7.7, "upper_mark_eV": -7.0}}, "states_at_the_fermi_level_per_eV_per_atom": 0.29, "mean_states_per_eV_per_atom_in_ranges_from_the_fermi_level": {"−1.5 to 0 eV": 0.31, "−0.3 to 0 eV": 0.28, "0 to 0.3 eV": 0.28, "0 to 1.5 eV": 0.24}, "shares_at_the_fermi_level_percent": {"Ag 4d": 4, "the rest": 96}, "states_at_the_fermi_level_per_eV_per_atom_of_its_element": {"Ag 4d": 0.028, "Zn 3d": 0.004}}, "structure": {"cell": {"a": 4.582, "c": 35.85}, "sites": [["Mg", "3a", 0, 0, 0], ["Mg", "6c", 0, 0, 0.1925], ["Mg", "6c", 0, 0, 0.2761], ["Ag", "3b", 0, 0, 0.5], ["Ag", "6c", 0, 0, 0.1083], ["Ag", "6c", 0, 0, 0.3545], ["Zn", "6c", 0, 0, 0.4272]], "relaxed_in": "r²SCAN", "starting_structure": "a calculated one from the Alexandria database"}, "ground_state": {"method": "r²SCAN", "program": "our DFT code", "energy_above_hull_meV_per_atom": 59, "magnetic_order": "none"}, "notes_on_the_results": {"notes": ["Within 1.5 eV of the Fermi level the density of states, per eV and atom and averaged over about 0.1 eV, is highest (0.34) at −0.50 eV. Within 1.5 eV of the Fermi level it is lowest (0.19) at +1.35 eV.", "The rest of the states lies in shells that aren't named, such as most elements' outer s, or in no orbital, as between the atoms. At the Fermi level it is so large that the named shells are a poor description. Most metals' empty p shells aren't projected on, so their neighbours' counts and shares take in part of that weight."]}, "run_times": {"this_property": ["Our DFT code, r²SCAN single point with density of states (12 atoms, 9×9×9 k-mesh, 17×17×17 k-mesh for the density of states): 44 s on 16 vCPUs (AMD EPYC)."]}}